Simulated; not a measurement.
{"formula": "Cu2GaSbS4", "space_group": "Pmn2_1", "property": "spin–orbit splittings at the band edges", "method": {"name": "r²SCAN with spin–orbit coupling", "program": "dft", "known_error": "In our tests on 11 semiconductors with no atom heavier than tellurium, r²SCAN's split-off energies were typically 5% under the measured ones (in Carrier and Wei, arXiv:cond-mat/0403409), while its gaps are usually too narrow, and its spin splittings have had only one test against measurement (Sakano et al., arXiv:1205.3005)."}, "notes": ["The bands, and so the gap, were made self-consistent with spin–orbit coupling, with no atom moved.", "Coordinates of k are in the reciprocal axes of the conventional cell.", "The remaining notes are on the crystal's structure and ground state.", "r²SCAN puts Cu's and Ag's filled d levels too high, so such a compound's gap is typically 0.6 to 1.1 eV too narrow, and can close."], "values": {"r²SCAN_gap_without_the_coupling_eV": 0.79, "r²SCAN_gap_with_the_coupling_eV": 0.75, "valence_top_at": "Γ", "conduction_bottom_at": "near k = (0, 0.02, 0.48)", "valence_spin_splitting_meV": 0, "valence_spin_splitting_coefficient_α_eV_Å": "under 0.05", "conduction_spin_splitting_meV": 7}, "structure": {"cell": {"a": 7.801, "b": 6.525, "c": 6.525}, "sites": [["Cu", "4b", 0.2479, 0.1736, 0], ["Ga", "2a", 0, 0.3195, 0.4976], ["Sb", "2a", 0, 0.6622, 0.9985], ["S", "2a", 0, 0.2931, 0.8517], ["S", "2a", 0, 0.6584, 0.4285], ["S", "4b", 0.2253, 0.1476, 0.3503]], "relaxed_in": "r²SCAN", "starting_structure": "a calculated one from the Alexandria database"}, "ground_state": {"method": "r²SCAN", "program": "dft", "energy_above_hull_meV_per_atom": 113, "magnetic_order": "none"}, "notes_on_the_results": {"notes": ["Without the coupling, neither edge is a threefold level that lies clear of the other bands, so no split-off energy is given.", "Spins at the valence edge: the band's two branches lie within 1 meV of each other. Near Γ they have no splitting that is linear in k, or one with a coefficient under 0.05 eV Å. The fit gives about 0.041, which is too small to be resolved here.", "Spins at the conduction edge: the band's two branches lie 7.2 meV apart. The edge lies 0.028 Å⁻¹ from the zone-boundary point k = (0, 0, 0.5), where time reversal makes them meet, and 9.6 meV lower than the band there. That is more than the splitting, so the edge has been moved by something else, and no linear coefficient describes it."]}, "run_times": {"this_property": ["r²SCAN+SOC single point with band energies (16 atoms, 48 k-points, with a search for the band edges over many further k-points): 93 s on 16 vCPUs (AMD EPYC)."]}}